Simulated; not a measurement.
{"formula": "Ba3Pb2(BO3)3Cl", "space_group": "C222_1", "property": "spin–orbit splittings at the band edges", "method": {"name": "r²SCAN with spin–orbit coupling", "program": "dft", "known_error": "In our tests on 11 semiconductors with no atom heavier than tellurium, r²SCAN's split-off energies were typically 5% under the measured ones (in Carrier and Wei, arXiv:cond-mat/0403409), while its gaps are usually too narrow, and its spin splittings have had only one test against measurement (Sakano et al., arXiv:1205.3005)."}, "notes": ["The bands, and so the gap, were made self-consistent with spin–orbit coupling, with no atom moved.", "Coordinates of k are in the reciprocal axes of the conventional cell.", "The remaining notes are on the crystal's structure and ground state.", "The gap in r²SCAN is typically 20 to 30% too narrow, by our tests.", "With spin–orbit coupling a gap in r²SCAN is usually too narrow, so it needn't be nearer the real one than the gap without."], "values": {"r²SCAN_gap_without_the_coupling_eV": 3.85, "r²SCAN_gap_with_the_coupling_eV": 3.31, "valence_top_at": "Γ", "conduction_bottom_at": "near k = (0, 0, 0.12)", "valence_spin_splitting_meV": 0, "valence_spin_splitting_coefficient_α_eV_Å": "under 0.05", "conduction_spin_splitting_meV": 96, "conduction_spin_splitting_coefficient_α_eV_Å": 0.51}, "structure": {"cell": {"a": 10.508, "b": 14.358, "c": 7.968}, "sites": [["Ba", "4a", 0.2347, 0, 0], ["Ba", "4b", 0, 0.3484, 0.25], ["Ba", "4b", 0, 0.6437, 0.25], ["Pb", "8c", 0.1468, 0.1206, 0.4227], ["B", "4a", 0.6241, 0, 0], ["B", "8c", 0.2093, 0.2166, 0.0429], ["O", "4a", 0.493, 0, 0], ["O", "8c", 0.1331, 0.1623, 0.1448], ["O", "8c", 0.163, 0.3016, 0.9888], ["O", "8c", 0.1714, 0.3129, 0.4953], ["O", "8c", 0.1883, 0.4917, 0.8482], ["Cl", "4b", 0, 0.9421, 0.25]], "relaxed_in": "r²SCAN", "starting_structure": "a measured one from the Crystallography Open Database"}, "ground_state": {"method": "r²SCAN", "program": "dft", "energy_above_hull_meV_per_atom": 0, "magnetic_order": "none"}, "notes_on_the_results": {"notes": ["Without the coupling, neither edge is a threefold level that lies clear of the other bands, so no split-off energy is given.", "Spins at the valence edge: the band's two branches lie within 1 meV of each other. Near Γ they have no splitting that is linear in k, or one with a coefficient under 0.05 eV Å. The fit gives about 0.022, which is too small to be resolved here.", "Spins at the conduction edge: the band's two branches lie 96 meV apart. The edge lies 0.099 Å⁻¹ from Γ, where time reversal makes them meet, and 22 meV lower than the band there. Near Γ they part by 2αk, with a linear coefficient α of 0.51 eV Å along [0 0 1] and 0.32 across it. The spins point towards the point or away from it, in a radial pattern, one way where k lies along [1 0 0] and the other way where it lies across that. Their component along any one axis makes up at most 62% of their squared length, with each direction of k weighted by its splitting squared. But the spin–orbit field that splits the branches keeps less to one axis than the spins do, since they follow it more fully along some axes than along others. The field's share, which is the largest α² over the sum of α² along α's three principal axes, is 59%, and counts as the overall share. Rashba's pattern makes up 0% of the spins' squared length, with the same weights."]}, "run_times": {"this_property": ["r²SCAN+SOC single point with band energies (36 atoms, 3×3×3 k-mesh, with a search for the band edges over many further k-points): 3.4 min on 16 vCPUs (AMD EPYC)."]}}